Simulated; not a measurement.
{"formula": "CaCu3Ga2Ru2O12", "space_group": "C2/m", "property": "relaxed structure and formation energy", "method": {"name": "r²SCAN", "program": "dft", "known_error": "On oxides and halides in our tests, it missed measured formation enthalpies by 0.07 eV per atom and volumes by 1% on average. Its competing phases and elements may have used any of our builds. Put on one zero, their energies agreed within 0.13 meV per atom in nine of ten, but about one magnetic run in fifty ended in another state."}, "notes": ["A learned potential took the relaxation's first steps, and DFT finished it. No distortion of lower symmetry was looked for, except any that an order of spins or orbitals brings, so the crystal may be unstable against one.", "The hull is built from a list of measured and predicted phases of these elements, in the same method. Most of those were relaxed by a learned potential and then loosely by DFT, which in a few left the potential's cell as it was.", "In our tests the cohesive energies of 22 transition metals missed by 0.4 eV per atom on average, and a compound carries its elements' errors in proportion.", "A label such as Cu1 counts that element's sites, in the structure's order.", "The relaxed crystal is itself among the listed phases, one from the Materials Project.", "r²SCAN binds monovalent Cu in oxides too weakly against divalent Cu and the metal, by about 0.1 eV for each Cu atom in our test against measurement. So it makes Cu₂O unstable against CuO and Cu, though the real one is stable.", "The calculation leaves out spin–orbit coupling, which is strong on Ru, and can change or remove the moments, and with them the order and any gap.", "r²SCAN can choose the wrong magnetic order, or give one to a crystal that really has none."], "caution": "Some of these results are doubtful; see the notes after them.", "structure": {"cell": {"a": 10.428, "b": 7.316, "c": 7.384, "beta": 134.8}, "sites": [["Ca", "2a", 0, 0, 0], ["Cu", "2b", 0, 0.5, 0], ["Cu", "2c", 0, 0, 0.5], ["Cu", "2d", 0, 0.5, 0.5], ["Ga", "4f", 0.25, 0.25, 0.5], ["Ru", "4e", 0.25, 0.25, 0], ["O", "4i", 0.1751, 0, 0.4802], ["O", "4i", 0.1735, 0, 0.8677], ["O", "8j", 0.0039, 0.3072, 0.8299], ["O", "8j", 0.1922, 0.3238, 0.696]], "relaxed_in": "r²SCAN", "before_relaxation": {"source": "a calculated one from the Materials Project", "space_group": "C2/m", "cell": {"a": 10.547, "b": 7.412, "c": 7.472, "beta": 134.81}, "sites": [["Ca", "2a", 0, 0, 0], ["Cu", "2b", 0, 0.5, 0], ["Cu", "2c", 0, 0, 0.5], ["Cu", "2d", 0, 0.5, 0.5], ["Ga", "4f", 0.25, 0.25, 0.5], ["Ru", "4e", 0.25, 0.25, 0], ["O", "4i", 0.1725, 0, 0.4786], ["O", "4i", 0.1726, 0, 0.8647], ["O", "8j", 0.0026, 0.3077, 0.8315], ["O", "8j", 0.1914, 0.3269, 0.6945]]}}, "values": {"formation_energy_eV_per_atom": -1.492, "energy_above_hull_meV_per_atom": 7, "cohesive_energy_eV_per_atom": 4.8, "band_gap_eV": 0.13, "gap_is_direct": false, "least_direct_gap_eV": 0.15, "density_g_per_cm3": 6.35, "volume_Å3_per_atom": 9.99, "magnetic_order": "ferrimagnetic", "kind_of_order_is_decided_in_this_method": true, "net_moment_μB_per_formula_unit": 3.0, "dimensions_of_bonding": 3, "is_polar": false, "nearest_neighbours_Å": {"Cu–O": 1.91, "Ga–O": 1.95, "Ru–O": 1.95, "Ca–O": 2.59}, "neighbours": {"Ca": "12 O (6 at 2.59, 2 at 2.60 and 4 at 2.62 Å) [CaO₁₂ icosahedron]", "Cu1 and Cu3": "4 O at 1.91 to 1.92 Å [CuO₄ square, angles 84 to 96°]", "Cu2": "8 O (4 at 1.93 and 4 at 2.76 Å) [CuO₄ square, angles 84 to 96°; 4 more O at 3.29 Å]", "Ga": "6 O (2 at 1.95, 2 at 2.00 and 2 at 2.01 Å) [GaO₆ octahedron]", "Ru": "6 O (4 at 1.95 and 2 at 1.96 Å) [RuO₆ octahedron]", "O1": "1 Cu at 1.93 Å, 2 Ga at 1.95 Å and 1 Ca at 2.60 Å", "O2": "1 Cu at 1.93 Å, 2 Ru at 1.96 Å and 1 Ca at 2.59 Å", "O3": "1 Cu at 1.91 Å, 1 Ru at 1.95 Å, 1 Ga at 2.01 Å and 1 Ca at 2.59 Å", "O4": "2 Cu at 1.92 and 2.76 Å, 1 Ru at 1.95 Å, 1 Ga at 2.00 Å and 1 Ca at 2.62 Å"}, "shortest_distances_of_other_pairs_Å": {"Ca–Ru": 3.18, "Cu–Ga": 3.18, "Cu–Ru": 3.18, "Ca–Ga": 3.2, "Ca–Cu": 3.66, "Cu–Cu": 3.66, "Ga–Ga": 3.66, "Ru–Ru": 3.66, "Ga–Ru": 3.69}, "lowest_mixture_of_other_formulas": [{"formula": "CaRu2O6", "space_group": "Pnma", "share_of_atoms": 0.45, "formation_energy_eV_per_atom": -1.658, "structure_is_by_analogy": true}, {"formula": "CuO", "space_group": "C2/c", "share_of_atoms": 0.3, "formation_energy_eV_per_atom": -0.771, "structure_is_from": "the Materials Project"}, {"formula": "Ga2O3", "space_group": "C2/m", "share_of_atoms": 0.25, "formation_energy_eV_per_atom": -2.087, "structure_is_from": "the Materials Project"}], "energy_above_that_mixture_meV_per_atom": 7}, "notes_on_the_results": {"notes": ["Through its 12 O, Ca shares faces with 4 Ga and 4 Ru, edges with 6 Cu, and corners with 4 Cu. Through its 4 O, Cu1 shares edges with 2 Ca, and corners with 4 Ga and 4 Ru. Through its 8 O, Cu2 shares edges with 2 Ca, 2 Cu, 4 Ga and 4 Ru, and corners with 4 Ca. Through its 4 O, Cu3 shares edges with 2 Ca and 2 Cu, and corners with 4 Ga and 4 Ru. Through its 6 O, Ga shares faces with 2 Ca, edges with 2 Cu, and corners with 4 Cu, 2 Ga (Ga–O–Ga 139°) and 4 Ru. Through its 6 O, Ru shares faces with 2 Ca, edges with 2 Cu, and corners with 4 Cu, 4 Ga and 2 Ru (Ru–O–Ru 138°).", "The formation energy is relative to fcc Ca, fcc Cu, α-Ga, hcp Ru and O₂ molecules.", "Another structure of this formula, one from the Materials Project in space group Pn-3, lies 7 meV per atom below the crystal. That structure has a formation energy of −1.500 eV per atom and 10.0 Å³ per atom, and is listed with 40 atoms in its primitive cell. On its own mesh of k-points, that structure's gap is 0.5 eV in r²SCAN (a full calculation may find another magnetic order, and a gap that differs by about 1 eV).", "The band gap is indirect, from the zone-boundary point k = (1, 0, −0.5) to the zone-boundary point k = (1, 0, 0). Both edges of the gap belong to the minority spin. The least direct gap within one spin lies at the zone-boundary point k = (1, 0, 0). Here k is in the reciprocal axes of the conventional cell.", "Without a U, the gap in r²SCAN of a compound with moments on an open d shell can be several times too narrow."]}, "run_times": {"relaxation_and_ground_state": ["r²SCAN single point (20 atoms, 45 k-points, spin-polarised): 38 s on 4 vCPUs (AMD EPYC).", "r²SCAN single point, 14 runs (spin-polarised, light settings): from 18 s to 2.9 min (both of those: 20 atoms, 100 k-points) on 16 vCPUs (AMD EPYC), summing to 15 min.", "r²SCAN relaxation, 2 runs (spin-polarised): 28 s (20 atoms, 192 k-points, 6 steps) and 74 s (40 atoms, 48 k-points, 7 steps) on 16 vCPUs (AMD EPYC).", "r²SCAN single point, 24 runs (spin-polarised): from 10 s (20 atoms, 100 k-points, light settings) to 62 s (40 atoms, 50 k-points, light settings) on 16 vCPUs (AMD EPYC), summing to 14 min.", "r²SCAN single point (20 atoms, 100 k-points, light settings): 18 s on 4 vCPUs (AMD EPYC).", "r²SCAN single point with band energies, 3 runs (20 atoms, 192 k-points, spin-polarised): from 19 s (bands at 5 k-points) to 51 s (bands at 179 k-points) on 16 vCPUs (AMD EPYC), summing to 91 s.", "Together these used 8.8 vCPU-hours."]}}